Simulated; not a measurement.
{"series": "Ions by the loss of H from CH₄₋ₙIₙ, in the gas", "what_changes": "the number of H ligands that I replaces, n", "about": "These values are gathered from the members' own records, and the series may have further members that aren't given here. A pair of members is compared in the methods that have both. The methods disagree on it if two put it in opposite orders, each by more than any stated margin, and it's otherwise too close to tell if one is within that margin. Signs are counted likewise. A percentage is null where the mean size is within the margin. Agreement between methods doesn't show that they're right.", "quantities": [{"quantity": "the threshold at 0 K of dissociative attachment, with the electron on what is lost, in eV", "methods_and_checks": ["A threshold is the least energy that an electron has to bring for the parts at rest, with no barrier or resonance calculated, and a negative one means that the step gives out energy. Single points in PySCF, in a triple-zeta basis with diffuse functions (quadruple zeta for CCSD(T)), on ωB97X-D3(BJ) structures, with a shared spin–orbit shift and, unless the value is vertical, zero-point energy. A member may never have been made. Each ion has the lowest form that any start reached. Other isomers weren't searched for, and may lie lower. Thresholds of attachment aren't checked against measurements."], "members": [{"member": "e⁻ + CH4 → CH3 + H⁻", "ωB97M-V": 3.69, "PBE0-D3(BJ)": 3.74, "r²SCAN-D4": 3.57, "B2GP-PLYP-D3(BJ)": 3.85, "CCSD(T)": 3.71}, {"member": "e⁻ + CH3I → CH2I + H⁻", "ωB97M-V": 3.53, "PBE0-D3(BJ)": 3.56, "r²SCAN-D4": 3.39, "B2GP-PLYP-D3(BJ)": 3.7, "CCSD(T)": 3.55}, {"member": "e⁻ + CH2I2 → CHI2 + H⁻", "ωB97M-V": 3.34, "PBE0-D3(BJ)": 3.34, "r²SCAN-D4": 3.18, "B2GP-PLYP-D3(BJ)": 3.51, "CCSD(T)": 3.35}, {"member": "e⁻ + CHI3 → CI3 + H⁻", "ωB97M-V": 3.14, "PBE0-D3(BJ)": 3.11, "r²SCAN-D4": 2.95, "B2GP-PLYP-D3(BJ)": 3.29, "CCSD(T)": 3.13}], "agreement": {"margin": 0.05, "all methods": {"on_each_member's_sign": {"agree": 4, "disagree": 0}, "on_each_pair's_order": {"agree": 6, "disagree": 0}}, "PBE0-D3(BJ) against ωB97M-V": {"on_each_member's_sign": {"agree": 4, "disagree": 0}, "on_each_pair's_order": {"agree": 6, "disagree": 0}, "mean_difference": 0.0125, "mean_absolute_difference_as_percent_of_the_mean_size": 0.8, "mean_absolute_difference_in_changes_between_members_as_percent_of_their_mean_size": 14.7}, "r²SCAN-D4 against ωB97M-V": {"on_each_member's_sign": {"agree": 4, "disagree": 0}, "on_each_pair's_order": {"agree": 6, "disagree": 0}, "mean_difference": -0.152, "mean_absolute_difference_as_percent_of_the_mean_size": 4.5, "mean_absolute_difference_in_changes_between_members_as_percent_of_their_mean_size": 12.5}, "B2GP-PLYP-D3(BJ) against ωB97M-V": {"on_each_member's_sign": {"agree": 4, "disagree": 0}, "on_each_pair's_order": {"agree": 6, "disagree": 0}, "mean_difference": 0.163, "mean_absolute_difference_as_percent_of_the_mean_size": 4.7, "mean_absolute_difference_in_changes_between_members_as_percent_of_their_mean_size": 3.8}, "CCSD(T) against ωB97M-V": {"on_each_member's_sign": {"agree": 4, "disagree": 0}, "on_each_pair's_order": {"agree": 6, "disagree": 0}, "mean_difference": 0.01, "mean_absolute_difference_as_percent_of_the_mean_size": 0.4, "mean_absolute_difference_in_changes_between_members_as_percent_of_their_mean_size": 5.4}}}, {"quantity": "the threshold at 0 K of dissociative ionisation, in eV", "methods_and_checks": ["A threshold is the least energy that an electron has to bring for the parts at rest, with no barrier or resonance calculated, and a negative one means that the step gives out energy. Single points in PySCF, in a triple-zeta basis with diffuse functions (quadruple zeta for CCSD(T)), on ωB97X-D3(BJ) structures, with a shared spin–orbit shift and, unless the value is vertical, zero-point energy. A member may never have been made. Each ion has the lowest form that any start reached. Other isomers weren't searched for, and may lie lower. The check that follows covers only the members that are marked as within it. On 16 measured thresholds of dissociative ionisation (of halomethanes, three hydrides and three carbonyls), ωB97M-V is off by a mean of 0.25 eV (2.1%), which passes the limit of 3% that was set beforehand, as do its trends."], "members": [{"member": "e⁻ + CH4 → CH3⁺ + H + 2 e⁻", "note": "It's within the check.", "ωB97M-V": 14.19, "PBE0-D3(BJ)": 14.32, "r²SCAN-D4": 14.4, "B2GP-PLYP-D3(BJ)": 14.14, "CCSD(T)": 14.24}, {"member": "e⁻ + CH3I → CH2I⁺ + H + 2 e⁻", "note": "It's within the check.", "ωB97M-V": 12.65, "PBE0-D3(BJ)": 12.61, "r²SCAN-D4": 12.6, "B2GP-PLYP-D3(BJ)": 12.51, "CCSD(T)": 12.53}, {"member": "e⁻ + CH2I2 → CHI2⁺ + H + 2 e⁻", "note": "It's within the check.", "ωB97M-V": 11.92, "PBE0-D3(BJ)": 11.75, "r²SCAN-D4": 11.66, "B2GP-PLYP-D3(BJ)": 11.7, "CCSD(T)": 11.81}, {"member": "e⁻ + CHI3 → CI3⁺ + H + 2 e⁻", "note": "It's within the check.", "ωB97M-V": 11.43, "PBE0-D3(BJ)": 11.18, "r²SCAN-D4": 11.06, "B2GP-PLYP-D3(BJ)": 11.14, "CCSD(T)": 11.31}], "agreement": {"margin": 0.05, "all methods": {"on_each_member's_sign": {"agree": 4, "disagree": 0}, "on_each_pair's_order": {"agree": 6, "disagree": 0}}, "PBE0-D3(BJ) against ωB97M-V": {"on_each_member's_sign": {"agree": 4, "disagree": 0}, "on_each_pair's_order": {"agree": 6, "disagree": 0}, "mean_difference": -0.0825, "mean_absolute_difference_as_percent_of_the_mean_size": 1.2, "mean_absolute_difference_in_changes_between_members_as_percent_of_their_mean_size": 14.1}, "r²SCAN-D4 against ωB97M-V": {"on_each_member's_sign": {"agree": 4, "disagree": 0}, "on_each_pair's_order": {"agree": 6, "disagree": 0}, "mean_difference": -0.117, "mean_absolute_difference_as_percent_of_the_mean_size": 1.8, "mean_absolute_difference_in_changes_between_members_as_percent_of_their_mean_size": 21.6}, "B2GP-PLYP-D3(BJ) against ωB97M-V": {"on_each_member's_sign": {"agree": 4, "disagree": 0}, "on_each_pair's_order": {"agree": 6, "disagree": 0}, "mean_difference": -0.175, "mean_absolute_difference_as_percent_of_the_mean_size": 1.4, "mean_absolute_difference_in_changes_between_members_as_percent_of_their_mean_size": 8.9}, "CCSD(T) against ωB97M-V": {"on_each_member's_sign": {"agree": 4, "disagree": 0}, "on_each_pair's_order": {"agree": 6, "disagree": 0}, "mean_difference": -0.075, "mean_absolute_difference_as_percent_of_the_mean_size": 0.8, "mean_absolute_difference_in_changes_between_members_as_percent_of_their_mean_size": 5.8}}}, {"quantity": "the threshold at 0 K of dissociative attachment, with the electron on what remains, in eV", "methods_and_checks": ["A threshold is the least energy that an electron has to bring for the parts at rest, with no barrier or resonance calculated, and a negative one means that the step gives out energy. Single points in PySCF, in a triple-zeta basis with diffuse functions (quadruple zeta for CCSD(T)), on ωB97X-D3(BJ) structures, with a shared spin–orbit shift and, unless the value is vertical, zero-point energy. A member may never have been made. Each ion has the lowest form that any start reached. Other isomers weren't searched for, and may lie lower. Thresholds of attachment aren't checked against measurements."], "members": [{"member": "e⁻ + CH4 → CH3⁻ + H", "ωB97M-V": 4.4, "PBE0-D3(BJ)": 4.4, "r²SCAN-D4": 4.38, "B2GP-PLYP-D3(BJ)": 4.41, "CCSD(T)": 4.38}, {"member": "e⁻ + CH3I → CH2I⁻ + H", "ωB97M-V": 3.17, "PBE0-D3(BJ)": 3.17, "r²SCAN-D4": 3.13, "B2GP-PLYP-D3(BJ)": 3.19, "CCSD(T)": 3.15}, {"member": "e⁻ + CH2I2 → CHI2⁻ + H", "ωB97M-V": 2.21, "PBE0-D3(BJ)": 2.15, "r²SCAN-D4": 2.06, "B2GP-PLYP-D3(BJ)": 2.18, "CCSD(T)": 2.14}, {"member": "e⁻ + CHI3 → CI3⁻ + H", "ωB97M-V": 1.52, "PBE0-D3(BJ)": 1.38, "r²SCAN-D4": 1.22, "B2GP-PLYP-D3(BJ)": 1.41, "CCSD(T)": 1.39}], "agreement": {"margin": 0.05, "all methods": {"on_each_member's_sign": {"agree": 4, "disagree": 0}, "on_each_pair's_order": {"agree": 6, "disagree": 0}}, "PBE0-D3(BJ) against ωB97M-V": {"on_each_member's_sign": {"agree": 4, "disagree": 0}, "on_each_pair's_order": {"agree": 6, "disagree": 0}, "mean_difference": -0.05, "mean_absolute_difference_as_percent_of_the_mean_size": 1.8, "mean_absolute_difference_in_changes_between_members_as_percent_of_their_mean_size": 5.0}, "r²SCAN-D4 against ωB97M-V": {"on_each_member's_sign": {"agree": 4, "disagree": 0}, "on_each_pair's_order": {"agree": 6, "disagree": 0}, "mean_difference": -0.128, "mean_absolute_difference_as_percent_of_the_mean_size": 4.5, "mean_absolute_difference_in_changes_between_members_as_percent_of_their_mean_size": 9.9}, "B2GP-PLYP-D3(BJ) against ωB97M-V": {"on_each_member's_sign": {"agree": 4, "disagree": 0}, "on_each_pair's_order": {"agree": 6, "disagree": 0}, "mean_difference": -0.0275, "mean_absolute_difference_as_percent_of_the_mean_size": 1.5, "mean_absolute_difference_in_changes_between_members_as_percent_of_their_mean_size": 4.5}, "CCSD(T) against ωB97M-V": {"on_each_member's_sign": {"agree": 4, "disagree": 0}, "on_each_pair's_order": {"agree": 6, "disagree": 0}, "mean_difference": -0.06, "mean_absolute_difference_as_percent_of_the_mean_size": 2.1, "mean_absolute_difference_in_changes_between_members_as_percent_of_their_mean_size": 4.0}}}]}